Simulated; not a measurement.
{"formula": "HfTi3O8", "space_group": "P-1", "property": "point defect", "of": {"defect": "O vacancy", "site": ["O", "2i", 0.4231, 0.6312, 0.6524]}, "method": {"name": "r²SCAN supercell at one k-point, searched from several starting structures in PBEsol, corrected for its size, and set against HSE06's band edges", "program": "VASP 6.6.1, with our DFT code for the band edges and the permittivity, and pydefect 0.10.1 for the correction", "known_error": "Seven anion vacancies' levels were 0.6 eV from measured ones on average; formation energies were 0.5 eV off for Schottky and Frenkel pairs, nearly all in halides, and a like calculation of neutral oxygen vacancies was 0.8 eV off."}, "notes": ["Charges from +2 to 0 were calculated, in a supercell of 96 atoms whose images lie 10.3 Å apart. There, at one mean-value k-point, away from Γ, VASP relaxed seven defect structures with PBEsol, and then, with r²SCAN, the best at each charge that the defect held. A relaxation stops, often at its first step in the second functional, once it is predicted to gain under 4 meV more in the first or 8 meV in the second, and that gain is counted. One that runs out of steps may have up to 50 meV left. The size correction (after Kumagai and Oba) uses a static permittivity of 20 to 37 by axis. Of three sites it is on the one that is lowest at a charge of +2, by 0.03 and 0.05 eV in PBEsol. Its other charges were started only there, and on another site its levels may differ. Of the eight sites that O has, only three were calculated.", "In such a compound of Ti, HSE06's gap may be too wide as well as too narrow, and the levels' depths err with it. The edges' error also passes into the formation energies of charged states, and of those with a shallow or localised carrier.", "The remaining notes are on the crystal's structure and ground state.", "The gap in r²SCAN is typically 20 to 30% too narrow, by our tests."], "caution": "Some of these results are doubtful; see the notes after them.", "structure": {"cell": {"a": 4.891, "b": 5.16, "c": 9.853, "alpha": 91.16, "beta": 90.99, "gamma": 99.23}, "sites": [["Hf", "2i", 0.2148, 0.2923, 0.228], ["Ti", "2i", 0.2172, 0.2761, 0.7245], ["Ti", "2i", 0.2349, 0.7904, 0.5234], ["Ti", "2i", 0.2372, 0.7901, 0.0265], ["O", "2i", 0.0377, 0.0412, 0.3764], ["O", "2i", 0.0461, 0.0427, 0.8702], ["O", "2i", 0.0598, 0.5562, 0.3781], ["O", "2i", 0.0687, 0.5327, 0.881], ["O", "2i", 0.4231, 0.6312, 0.6524], ["O", "2i", 0.4411, 0.1368, 0.5934], ["O", "2i", 0.4409, 0.6567, 0.1605], ["O", "2i", 0.4441, 0.1448, 0.0863]], "relaxed_in": "r²SCAN", "starting_structure": "an ordered model of a disordered alloy, made by putting other elements into a structure from the Materials Project or the Crystallography Open Database and relaxing it with the learned potential PET-OMat"}, "values": {"host_band_gap_eV": 4.06, "stable_charges": [2, 1, 0], "further_charges_may_be_stable": true, "transition_levels": [{"charges": "+2/+1", "above_valence_band_eV": 3.16, "below_conduction_band_eV": 0.9}, {"charges": "+1/0", "above_valence_band_eV": null, "below_conduction_band_eV": null}], "formation_energy_with_fermi_level_at_valence_band_top_eV": {"+2": -5.21, "+1": -2.06, "0": null}, "formation_energy_with_fermi_level_in_mid_gap_eV": -1.16, "growth_for_these_energies": {"favours_the_defect": "most", "chemical_potentials_from_elements_at_0_K_eV": {"O": -4.0}, "in_equilibrium_with": ["the phases into which the crystal would decompose, in its place", "solid HfO₂ from the Materials Project", "solid Ti₅O₉"]}, "opposite_growth": {"chemical_potentials_from_elements_at_0_K_eV": {"O": -1.1}, "in_equilibrium_with": ["the phases into which the crystal would decompose, in its place", "O₂ gas at 1000 K and 1 bar"], "adds_to_formation_energy_eV": 2.9}, "unpaired_electrons": {"+2": 0, "+1": 1}, "capture_of_a_carrier": {"charge_before": 1, "captures": "hole", "zero_phonon_line_eV": 3.16, "relaxation_energy_eV": 0.4, "mean_phonon_energy_meV": 72, "huang_rhys_factor": 5.5, "classical_barrier_to_nonradiative_capture_eV": 4.75, "emission_peak_if_radiative_eV": 2.76, "emission_width_at_300_K_eV": 0.43}}, "ground_state": {"method": "r²SCAN", "program": "our DFT code", "energy_above_hull_meV_per_atom": 50, "magnetic_order": "none"}, "notes_on_the_results": {"notes": ["Aligned by the mean electrostatic potential, HSE06's valence-band top lies 0.63 eV below r²SCAN's, and its conduction-band bottom 0.57 eV above r²SCAN's, whose gap is 2.85 eV with the supercell's settings. These values leave out spin–orbit coupling, which hardly changes the ground state's gap. Unless it is said below, a deep level stays put while those edges move, so its depth changes by that edge's shift.", "The level (+1/0) isn't given: a further electron may well be held like the one before it, but this method can't show how deeply. It isn't known whether the defect can turn negative.", "At a charge of +2, its 2 nearest Ti (at first 1.84 to 2.09 Å away) move about 0.25 Å outwards, and its nearest Hf (at first 2.09 Å away) moves about 0.15 Å outwards. At a charge of +1, with one unpaired electron and 52% of the atoms' spin on two Ti, its 2 nearest Ti (at first 1.84 to 2.09 Å away) move about 0.2 Å outwards, and its nearest Hf (at first 2.09 Å away) moves about 0.15 Å outwards.", "These energies put the crystal 50 meV per atom above its competing phases of other formulas, so it is taken as level with them, which narrows the chemical potentials' range or fixes them.", "At a charge of +1 the defect can capture a hole from the valence-band top, which frees 3.16 eV. The atoms then move, by 1.0 amu^½ Å in mass-weighted distance, and give 0.40 eV to phonons, so the emission peaks at 2.76 eV. Of that relaxation, 0.24 eV is the correction for the cell's size, mostly for the ions' polarisation beyond it. The motion and its forces are only those within the cell. By the forces that set off that motion, the phonons' mean energy is 72 meV, and so the Huang–Rhys factor is 5.5. That makes the band 0.40 eV wide at half its height in the cold, and 0.43 eV at 300 K. The two states' parabolas cross 4.8 eV up, which is the classical barrier to capture without light. Any error in HSE06's gap passes into these energies. Stiff modes rule the phonons' mean energy, so the Huang–Rhys factor is a lower bound. In our tests in GaN, this method's emission peaks were 0.15 to 0.9 eV too low.", "These further numbers aren't settled. By r²SCAN's own states, at +2, +1 and 0, (+1/0) lies 0.57 eV inside the conduction band. A carrier in a wide orbital is counted from its band edge there, and moves with it from r²SCAN to HSE06. The energy of so spread an electron depends on the cell. At its one k-point, the perfect crystal's lowest empty level lies 0.00 eV above the conduction-band bottom.", "These numbers aren't settled, and are only for information. With the Fermi level at the valence-band top, the formation energy came out at 1.92 eV or less at a charge of 0. A bound isn't a run's energy, but that of the next charge with a weakly bound carrier added.", "O₂ is taken as no richer than at 1000 K and 1 bar, and all else is at 0 K. With the Fermi level less than 2.61 eV above the valence-band top its energy is below zero, so it would form until it had pushed the Fermi level back. No growth is in equilibrium with so unstable a crystal. Its own atoms' chemical potentials are on average 0.05 eV higher than those that are used, and one element's may be several times that, which would shift the formation energies, but not the levels."]}, "run_times": {"this_property": ["Our DFT code, r²SCAN single point (24 atoms, 40 k-points): 13 s on 4 vCPUs (AMD EPYC).", "Our DFT code, HSE06 single point with band energies (24 atoms, 50 k-points, bands at 5 k-points): 3.5 min on 16 vCPUs (AMD EPYC).", "Our DFT code, r²SCAN single point with band energies (24 atoms, 96 k-points, bands at 4 k-points): 9 s on 16 vCPUs (AMD EPYC).", "Our DFT code, r²SCAN DFPT Γ-point phonons, permittivity and Born charges with their ground state (24 atoms, 64 k-points, 64-point k-mesh for the density and further k-points of its own for the field's response): 1.7 min on 16 vCPUs (AMD EPYC).", "pydefect, finite-size charge corrections, 9 runs: 2 to 3 s each on 4 vCPUs, summing to 19 s.", "Its runs, timed or not, include those on the perfect crystal, and any on an element, but not those behind its hull of competing phases."]}}